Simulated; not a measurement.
{"formula": "Ca6Zn5In", "space_group": "Cmmm", "property": "plasma frequency and Fermi velocity", "method": {"name": "r²SCAN", "program": "The DFT code and BoltzTraP2 26.3.1", "known_error": "In our tests on 28 metals, its plasma frequencies missed the measured ones by 13% in the median and were mostly too high, most of all in the magnets Fe and FeSn, at 1.7 and 2.6 times the measured."}, "notes": ["BoltzTraP2 interpolated the bands from 5850 irreducible k-points. The sums over the Fermi surface are at 300 K, without spin–orbit coupling. The plasma frequency is Drude's, unscreened. All electrons are taken to have one mean free path λ, which isn't calculated. Correlations that make electrons heavier are left out."], "values": {"plasma_frequency_eV": 4.78, "rms_fermi_velocity_1e5_m_per_s": 6.15, "resistivity_times_mean_free_path_1e-16_ohm_m2": 14.4, "lowest_plasma_frequency_eV": 4.43, "highest_plasma_frequency_eV": 5.19, "resistivity_times_mean_free_path_along_best_axis_1e-16_ohm_m2": 12.2, "resistivity_times_mean_free_path_along_worst_axis_1e-16_ohm_m2": 16.4}, "structure": {"cell": {"a": 5.177, "b": 15.583, "c": 7.47}, "sites": [["Ca", "4k", 0, 0, 0.2399], ["Ca", "8n", 0, 0.3305, 0.2457], ["Zn", "2b", 0.5, 0, 0], ["Zn", "4i", 0, 0.1667, 0], ["Zn", "4j", 0, 0.1602, 0.5], ["In", "2c", 0.5, 0, 0.5]], "relaxed_in": "r²SCAN", "starting_structure": "a calculated one from the Alexandria database"}, "ground_state": {"method": "r²SCAN", "program": "dft", "energy_above_hull_meV_per_atom": 41, "magnetic_order": "none"}, "notes_on_the_results": {"notes": ["The plasma frequency is 5.19 eV along c, 4.68 along b and 4.43 along a, with a root mean square of 4.78. On their own k-mesh, these sums have 0.58 states per eV and atom at the Fermi level.", "The resistivity times λ is 12.2 × 10⁻¹⁶ Ω m² along c, 15.4 along b and 16.4 along a, with a harmonic mean of 14.4."]}, "run_times": {"this_property": ["r²SCAN single point with band energies, 14 runs (12 atoms, 144 k-points): from 13 s (bands at 60 k-points) to 78 s (bands at 1,950 k-points) on 16 vCPUs, summing to 8.0 min.", "BoltzTraP2, band interpolation and Boltzmann transport, 5 runs (12 atoms): from 5 s (11 bands, 60 irreducible k-points) to 31 s (11 bands, 2,169 irreducible k-points) on 4 vCPUs (AMD EPYC), summing to 62 s.", "BoltzTraP2, band interpolation and Boltzmann transport (12 atoms, 11 bands, 5,850 irreducible k-points): 2.1 min on 32 vCPUs (AMD EPYC).", "Together these used 3.4 vCPU-hours."]}}